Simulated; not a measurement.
{"material": "amorphous SiO₂/largely crystalline HfO₂ with an oxide layer of 50% Ag and 50% Ba", "family": "dipole layers between amorphous silica and largely crystalline hafnia", "design": {"dopant": "Ag", "codopant": "Ba", "share": 50}, "added_cations_1e14_per_cm2": {"Ag": 3.63, "Ba": 3.63}, "method": "Learned potentials made this structure. NEP89 quenched the two films, and PET-MAD relaxed them, and then, with every mass set to 25 u, melted the middle of the stack at 5000 K, held it at 3200 K for 4.5 ps, cooled it to 1400 K in 9 ps and then to 100 K, and relaxed it. r²SCAN at 500 eV (PAW, Γ point, dipole correction) then relaxed it for up to 12 steps, towards 0.12 eV/Å. Atoms tagged 0 stayed where the potentials put them, and those tagged 2 moved as one body. The undoped stacks' and crystalline oxides' values were calculated beforehand in the DFT code, with the same PAW files. A threshold shift is the vacuum step of a blank, which is the same stack with a layer of HfO₂, less this stack's.", "check_against_measurements": "This method missed its check: for six elements, differences between mean shifts were 0.32 V off, where 0.25 was allowed and predicting no change gives 0.44. That supports a large change's direction, and not its size. The other quantities are unchecked. No measured shift was compared for Ag. No measured shift was compared for Ba.", "limits": "There is no silicon channel, gate metal or fixed charge, and the layer was put at the interface by hand. The potentials have no explicit long-range electrostatics. PET-MAD's energies favour large dipoles more than r²SCAN's do, so it probably exaggerates differences between layers. The slab's free faces can set its gap. The melt's height is fixed by an assumed volume for each oxide, which the added thickness mostly repeats.", "note": "This is one small glass. Its step scatters from glass to glass by 0.6 to 1.2 V, depending on the layer, so only the mean of many is a prediction. A state's shares are as the DFT code divides it among the atoms, and another division would give other shares.", "zero_of_the_shifts": "The blank only adds HfO₂ to HfO₂, which should shift nothing, yet its vacuum step lies 0.26 ± 0.05 V from that of the stack with no layer, for an unknown cause. So the zero of these shifts is unsure by about that much, and those from the blank were mostly more negative than the measured ones.", "threshold_shift_of_all_cells_V": {"mean": -1.157, "standard_error": 0.089, "cells": 121, "mean_from_the_stack_with_no_layer": -0.899}, "r2SCAN": {"vacuum_step_hafnia_less_silica_eV": 0.214, "slab_gap_eV": 2.711, "highest_filled_state_shares": {"Si": 0.01, "O": 0.5, "Hf": 0.02, "Ag": 0.47, "Ba": 0.0}, "lowest_empty_state_shares": {"Si": 0.04, "O": 0.45, "Hf": 0.04, "Ag": 0.42, "Ba": 0.04}, "threshold_shift_V": -1.754, "largest_force_left_eV_per_angstrom": 0.11, "dopants": {"Ag": {"effective_coordination_number": 2.68, "oxygen_bond_angstrom": 2.212, "share_of_its_oxygens_on_Si": 0.3, "share_of_its_oxygens_on_Hf": 0.7}, "Ba": {"effective_coordination_number": 4.6, "oxygen_bond_angstrom": 2.655, "share_of_its_oxygens_on_Si": 0.21, "share_of_its_oxygens_on_Hf": 0.79}}, "Si_O_Si_bridges": 46, "oxygens_on_one_Si": 4, "O_O_bonds": 0}, "structure_from_the_learned_potentials": {"cell_angstrom": [10.5, 10.5, 30.0], "elements": "Si O Si O O O O Si Si Si O Si Si O O O O O Si O O O Si Si O O Si O O Si Si O Si O O O O O Si O O Si O O O O O Si Si O O O O Si Si O O O O O O Si Si O O O O Si O Si O O O Hf Hf O Hf Hf O Hf Hf O O O O O O O O O Hf Hf Hf O O O O O O O Hf Hf Hf Hf O O O O Hf O O O Hf O O Hf O O O O O Hf O O O O O Hf O O O O Hf O Hf Hf Hf Hf O O O O O Hf Ag O Ag Ba Ba Ag O Ba O O Ag Ba O O", "tags": "11111001000011011001110101010110000100111000010100101100000111001011101122211121121121111122211112121112121211111212221211212212111211111211122111111111111111", "positions_angstrom": [[6.253, 6.952, 9.87], [9.004, 2.244, 11.887], [1.659, 4.362, 10.931], [3.504, 1.371, 12.52], [7.23, 0.386, 10.237], [4.228, 0.771, 6.38], [3.615, 0.023, 8.734], [10.477, 6.676, 10.578], [8.544, 1.323, 6.496], [1.654, 8.799, 7.0], [7.317, 7.693, 6.477], [6.32, 3.353, 6.532], [7.823, 5.979, 12.099], [7.227, 3.263, 10.266], [10.498, 6.438, 8.921], [6.443, 6.17, 11.27], [8.92, 6.669, 11.142], [3.289, 8.769, 6.831], [4.272, 9.977, 7.349], [6.516, 8.511, 10.021], [7.657, 6.738, 13.526], [1.898, 9.131, 15.093], [1.027, 1.058, 6.211], [5.815, 3.106, 9.505], [3.034, 5.487, 8.397], [4.802, 2.124, 10.313], [7.544, 6.204, 7.119], [0.914, 7.804, 11.158], [8.376, 9.32, 8.36], [4.96, 1.406, 11.751], [7.589, 2.994, 11.809], [3.107, 3.1, 7.506], [0.102, 6.146, 7.341], [7.594, 2.522, 5.947], [7.888, 10.376, 6.08], [0.788, 0.852, 12.536], [9.104, 5.886, 6.812], [1.35, 9.315, 8.542], [2.033, 1.602, 11.831], [9.67, 0.149, 10.489], [0.392, 5.234, 11.276], [2.081, 4.222, 8.041], [1.308, 1.248, 7.816], [0.946, 4.78, 7.034], [2.177, 1.953, 5.433], [1.784, 3.172, 11.992], [8.712, 1.345, 8.14], [6.577, 9.666, 11.1], [7.343, 9.203, 7.08], [6.665, 4.953, 6.539], [6.272, 2.155, 12.433], [1.139, 9.95, 5.953], [5.168, 10.298, 11.612], [3.923, 5.579, 9.697], [8.544, 0.18, 9.264], [5.803, 9.532, 7.472], [6.145, 2.661, 8.01], [0.892, 7.412, 6.691], [7.179, 6.339, 8.698], [7.852, 4.412, 12.542], [1.505, 3.701, 9.461], [9.696, 0.778, 12.042], [2.012, 0.276, 8.928], [4.918, 3.121, 5.695], [3.027, 5.281, 11.018], [10.025, 1.533, 5.851], [1.975, 0.942, 10.372], [6.89, 8.203, 13.722], [5.116, 4.534, 9.526], [3.613, 2.255, 6.206], [4.627, 7.014, 9.699], [9.019, 0.18, 13.369], [2.062, 9.632, 22.718], [9.068, 7.96, 23.849], [0.329, 5.524, 22.24], [0.322, 6.25, 20.246], [9.091, 2.616, 21.631], [9.014, 2.663, 17.839], [9.078, 4.534, 22.746], [1.964, 7.995, 16.759], [5.583, 7.803, 19.971], [7.319, 6.715, 23.976], [5.619, 4.131, 19.164], [7.293, 1.038, 21.428], [5.567, 1.568, 23.423], [9.088, 4.228, 19.114], [7.295, 8.803, 20.503], [7.319, 3.86, 17.123], [5.301, 8.019, 13.809], [1.845, 4.056, 18.75], [3.81, 0.232, 23.256], [7.311, 0.232, 23.267], [5.566, 7.968, 23.842], [3.755, 8.89, 20.291], [3.733, 3.661, 20.943], [10.426, 1.13, 17.545], [1.892, 9.31, 18.369], [3.821, 9.154, 24.559], [9.007, 9.615, 18.896], [9.069, 1.564, 23.439], [0.286, 0.243, 19.396], [3.645, 4.835, 18.882], [3.889, 0.329, 19.459], [3.829, 5.527, 22.239], [5.876, 6.72, 18.242], [2.068, 1.568, 23.421], [7.309, 6.283, 20.399], [2.058, 7.061, 22.042], [7.276, 5.24, 18.674], [3.854, 1.118, 21.436], [4.029, 1.126, 17.608], [5.63, 9.617, 18.803], [2.034, 2.53, 21.545], [5.579, 4.541, 22.736], [9.102, 1.64, 19.707], [0.308, 0.23, 23.266], [5.56, 7.06, 22.036], [3.819, 6.713, 23.979], [10.348, 3.854, 16.899], [0.314, 9.15, 24.567], [3.899, 6.292, 20.324], [7.304, 0.193, 19.542], [7.308, 9.153, 24.567], [4.157, 4.033, 17.049], [2.078, 4.538, 22.737], [0.319, 6.709, 23.985], [7.336, 3.567, 21.245], [7.334, 5.524, 22.238], [0.34, 3.56, 21.254], [5.566, 1.588, 19.648], [2.063, 1.322, 19.652], [5.568, 9.633, 22.707], [5.631, 2.513, 17.472], [0.359, 8.866, 20.395], [0.26, 5.353, 18.241], [9.069, 7.807, 20.048], [5.568, 2.632, 21.539], [2.065, 7.964, 23.847], [3.731, 7.46, 16.258], [8.923, 6.692, 18.358], [0.31, 1.014, 21.422], [9.072, 7.057, 22.041], [9.062, 9.628, 22.721], [2.055, 7.775, 20.064], [8.768, 10.11, 16.604], [7.382, 1.267, 17.75], [7.463, 1.158, 14.58], [5.408, 5.818, 15.586], [5.12, 9.711, 16.142], [0.049, 9.78, 14.523], [2.245, 6.569, 18.432], [2.812, 8.429, 12.662], [5.778, 1.844, 15.623], [7.301, 9.083, 12.402], [9.212, 7.497, 15.812], [1.978, 2.406, 16.615], [7.46, 8.691, 15.167], [0.494, 6.63, 16.583]]}, "structure_after_r2SCAN": {"cell_angstrom": [10.5, 10.5, 30.0], "elements": "Si O Si O O O O Si Si Si O Si Si O O O O O Si O O O Si Si O O Si O O Si Si O Si O O O O O Si O O Si O O O O O Si Si O O O O Si Si O O O O O O Si Si O O O O Si O Si O O O Hf Hf O Hf Hf O Hf Hf O O O O O O O O O Hf Hf Hf O O O O O O O Hf Hf Hf Hf O O O O Hf O O O Hf O O Hf O O O O O Hf O O O O O Hf O O O O Hf O Hf Hf Hf Hf O O O O O Hf Ag O Ag Ba Ba Ag O Ba O O Ag Ba O O", "tags": "11111001000011011001110101010110000100111000010100101100000111001011101122211121121121111122211112121112121211111212221211212212111211111211122111111111111111", "positions_angstrom": [[6.261, 6.94, 9.884], [9.033, 2.182, 11.864], [1.643, 4.344, 10.93], [3.525, 1.412, 12.516], [7.273, 0.34, 10.295], [4.228, 0.771, 6.38], [3.615, 0.023, 8.734], [10.474, 6.675, 10.57], [8.544, 1.323, 6.496], [1.654, 8.799, 7.0], [7.317, 7.693, 6.477], [6.32, 3.353, 6.532], [7.867, 5.912, 12.058], [7.249, 3.213, 10.245], [10.498, 6.438, 8.921], [6.464, 6.132, 11.267], [8.91, 6.642, 11.078], [3.289, 8.769, 6.831], [4.272, 9.977, 7.349], [6.5, 8.504, 10.012], [7.758, 6.619, 13.508], [1.656, 8.665, 15.007], [1.027, 1.058, 6.211], [5.823, 3.072, 9.518], [3.034, 5.487, 8.397], [4.838, 2.055, 10.305], [7.544, 6.204, 7.119], [0.886, 7.805, 11.16], [8.376, 9.32, 8.36], [4.984, 1.386, 11.774], [7.626, 2.934, 11.788], [3.107, 3.1, 7.506], [0.102, 6.146, 7.341], [7.594, 2.522, 5.947], [7.888, 10.376, 6.08], [0.804, 0.839, 12.538], [9.104, 5.886, 6.812], [1.35, 9.315, 8.542], [2.048, 1.578, 11.831], [9.735, 0.151, 10.411], [0.393, 5.234, 11.281], [2.081, 4.222, 8.041], [1.308, 1.248, 7.816], [0.946, 4.78, 7.034], [2.177, 1.953, 5.433], [1.78, 3.154, 11.98], [8.712, 1.345, 8.14], [6.587, 9.615, 11.139], [7.343, 9.203, 7.08], [6.665, 4.953, 6.539], [6.279, 2.179, 12.436], [1.139, 9.95, 5.953], [5.209, 10.282, 11.679], [3.926, 5.556, 9.702], [8.544, 0.18, 9.264], [5.803, 9.532, 7.472], [6.145, 2.661, 8.01], [0.892, 7.412, 6.691], [7.179, 6.339, 8.698], [7.916, 4.354, 12.488], [1.494, 3.704, 9.452], [9.739, 0.719, 11.985], [2.012, 0.276, 8.928], [4.918, 3.121, 5.695], [3.015, 5.267, 11.021], [10.025, 1.533, 5.851], [1.985, 0.975, 10.353], [6.893, 8.011, 13.711], [5.097, 4.487, 9.552], [3.613, 2.255, 6.206], [4.638, 6.98, 9.71], [9.001, 0.013, 13.2], [1.924, 9.054, 22.577], [8.93, 7.382, 23.708], [0.191, 4.946, 22.099], [0.2, 5.694, 20.081], [8.948, 2.053, 21.509], [8.857, 2.143, 17.721], [8.94, 3.956, 22.605], [1.822, 7.455, 16.619], [5.437, 7.251, 19.854], [7.181, 6.137, 23.835], [5.49, 3.592, 18.989], [7.159, 0.476, 21.296], [5.428, 0.99, 23.282], [8.939, 3.719, 18.969], [7.155, 8.247, 20.367], [7.183, 3.337, 16.974], [5.325, 7.726, 13.775], [1.702, 3.521, 18.591], [3.671, -0.345, 23.114], [7.172, -0.346, 23.126], [5.428, 7.391, 23.701], [3.615, 8.339, 20.194], [3.594, 3.105, 20.794], [10.297, 0.604, 17.442], [1.797, 8.76, 18.241], [3.683, 8.577, 24.418], [8.874, 9.086, 18.79], [8.931, 0.986, 23.298], [0.152, -0.309, 19.291], [3.5, 4.29, 18.742], [3.744, -0.217, 19.348], [3.691, 4.949, 22.098], [5.72, 6.206, 18.07], [1.93, 0.99, 23.28], [7.154, 5.722, 20.252], [1.919, 6.484, 21.901], [7.131, 4.727, 18.515], [3.711, 0.561, 21.307], [3.89, 0.609, 17.502], [5.475, 9.076, 18.707], [1.896, 1.969, 21.418], [5.441, 3.963, 22.595], [8.958, 1.112, 19.577], [0.17, -0.348, 23.125], [5.421, 6.483, 21.895], [3.68, 6.135, 23.838], [10.191, 3.308, 16.763], [0.176, 8.572, 24.426], [3.767, 5.736, 20.186], [7.171, -0.352, 19.417], [7.17, 8.575, 24.426], [4.014, 3.513, 16.898], [1.94, 3.96, 22.596], [0.181, 6.132, 23.844], [7.194, 3.007, 21.105], [7.196, 4.947, 22.097], [0.2, 2.996, 21.114], [5.423, 1.055, 19.524], [1.921, 0.78, 19.521], [5.43, 9.055, 22.566], [5.478, 1.995, 17.364], [0.237, 8.308, 20.259], [0.118, 4.798, 18.088], [8.935, 7.264, 19.916], [5.435, 2.063, 21.422], [1.927, 7.386, 23.706], [3.514, 6.905, 15.866], [8.772, 6.179, 18.201], [0.164, 0.45, 21.287], [8.933, 6.479, 21.9], [8.924, 9.05, 22.58], [1.931, 7.21, 19.93], [8.808, 9.775, 16.418], [7.22, 0.729, 17.631], [7.387, 0.825, 14.486], [5.286, 5.286, 15.458], [5.035, 9.221, 16.114], [-0.122, 9.305, 14.248], [2.176, 6.038, 18.261], [2.805, 7.887, 12.881], [5.609, 1.332, 15.494], [7.259, 8.92, 12.404], [9.055, 7.099, 15.856], [1.837, 1.851, 16.491], [7.421, 8.529, 15.149], [0.356, 6.107, 16.458]]}, "run_times": ["melt and quench of 2 cells with the learned potential PET-MAD, 64 runs (158 atoms): 1,926 to 5,491 s each on 4 vCPUs (AMD EPYC, Intel Xeon).", "r²SCAN relaxation, 122 runs (158 atoms): 113 to 1,238 s each on 16 vCPUs (AMD EPYC, Intel Xeon).", "HSE06 single point, 3 runs (158 atoms): 436 to 869 s each on 16 vCPUs (AMD EPYC, Intel Xeon)."]}